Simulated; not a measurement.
{"formula": "Co3Au2Ga8", "space_group": "Cmmm", "property": "altermagnetism and spin splitting", "method": {"name": "r²SCAN", "program": "dft", "known_error": "Its classing of a given order agreed with a second analysis for all 137 antiferromagnets in our tests, so it is as sure as the calculated order and structure."}, "notes": ["The values leave out spin–orbit coupling.", "The remaining notes are on the crystal's structure and ground state.", "r²SCAN puts the magnetic metals Cr, Fe and Co too low in energy beside many of their compounds, so one that has been made can seem unstable, most of all where that element is among its competing phases.", "r²SCAN can give a metal moments that are too large, or that the real one lacks, and can choose the wrong order."], "structure": {"cell": {"a": 7.969, "b": 12.633, "c": 4.003}, "sites": [["Co", "2a", 0, 0, 0], ["Co", "4h", 0.24, 0, 0.5], ["Au", "4i", 0, 0.2518, 0], ["Ga", "4j", 0, 0.1176, 0.5], ["Ga", "4j", 0, 0.3959, 0.5], ["Ga", "8p", 0.241, 0.391, 0]], "relaxed_in": "r²SCAN", "starting_structure": "a calculated one from the Alexandria database"}, "values": {"is_altermagnet": false, "largest_spin_moment_within_a_sphere_μB": 0.87}, "ground_state": {"method": "r²SCAN", "program": "dft", "energy_above_hull_meV_per_atom": 40, "magnetic_order": "antiferromagnetic"}, "notes_on_the_results": {"notes": ["In the calculated order, spins are opposed in all of the Co1–Co1 pairs at 4.00 Å. An element's sites are numbered as they come in the structure. The real crystal's pattern can be another.", "It isn't an altermagnet, since a translation takes one spin's atoms to the other's, which makes the two spins' bands the same at every k-point. None of the orders that were searched is one."]}}